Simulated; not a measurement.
{"formula": "Sc2ZnS", "space_group": "Cmcm", "property": "plasma frequency and Fermi velocity", "method": {"name": "r²SCAN", "program": "The DFT code and BoltzTraP2 26.3.1", "known_error": "In our tests on 28 metals, its plasma frequencies missed the measured ones by 13% in the median and were mostly too high, most of all in the magnets Fe and FeSn, at 1.7 and 2.6 times the measured."}, "notes": ["BoltzTraP2 interpolated the bands from 265 irreducible k-points. The sums over the Fermi surface are at 300 K, without spin–orbit coupling. The plasma frequency is Drude's, unscreened. All electrons are taken to have one mean free path λ, which isn't calculated. Correlations that make electrons heavier are left out."], "structure": {"cell": {"a": 3.701, "b": 20.879, "c": 3.826}, "sites": [["Sc", "4c", 0, 0.072, 0.25], ["Sc", "4c", 0, 0.3164, 0.25], ["Zn", "4c", 0, 0.4596, 0.25], ["S", "4c", 0, 0.1929, 0.25]], "relaxed_in": "r²SCAN", "starting_structure": "a calculated one from the Alexandria database"}, "values": {"plasma_frequency_eV": 3.39, "rms_fermi_velocity_1e5_m_per_s": 3.72, "resistivity_times_mean_free_path_1e-16_ohm_m2": 17.4, "lowest_plasma_frequency_eV": 2.71, "highest_plasma_frequency_eV": 3.77, "resistivity_times_mean_free_path_along_best_axis_1e-16_ohm_m2": 14.4, "resistivity_times_mean_free_path_along_worst_axis_1e-16_ohm_m2": 23.8}, "ground_state": {"method": "r²SCAN", "program": "dft", "energy_above_hull_meV_per_atom": 21, "magnetic_order": "none"}, "notes_on_the_results": {"notes": ["The plasma frequency is 3.77 eV along c, 3.59 along a and 2.71 along b, with a root mean square of 3.39. On their own k-mesh, these sums have 0.59 states per eV and atom at the Fermi level.", "The resistivity times λ is 14.4 × 10⁻¹⁶ Ω m² along c, 16.4 along a and 23.8 along b, with a harmonic mean of 17.4."]}, "run_times": {"this_property": ["r²SCAN single point with band energies (8 atoms, 432 k-points, bands at 108 k-points): 20 s on 4 vCPUs (AMD EPYC).", "r²SCAN single point with band energies, 2 runs (8 atoms, 432 k-points): 10 s (bands at 265 k-points) and 11 s (bands at 320 k-points) on 16 vCPUs (AMD EPYC).", "BoltzTraP2, band interpolation and Boltzmann transport, 2 runs (8 atoms, 6 bands): 3 s (108 irreducible k-points) and 3 s (265 irreducible k-points) on 4 vCPUs.", "Together these used 7.3 vCPU-minutes."]}}